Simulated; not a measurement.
{"formula": "Al5C3N", "space_group": "P6_3/mmc", "property": "effective masses", "method": {"name": "r²SCAN without spin–orbit coupling or phonons, as the bare bands' conductivity masses, averaged over each edge's carriers at 300 K", "program": "The DFT code and BoltzTraP2 26.3.1", "known_error": "In our tests against HSE06 with spin–orbit coupling, r²SCAN's mean masses were 8% off for the electrons of 12 semiconductors and 13% off for the holes of nine, which were mostly too light."}, "notes": ["A carrier's mass is the harmonic mean over directions.", "The distance to the next band is the least at one k-point, among the states within 0.1 eV of the edge.", "The remaining notes are on the crystal's structure and ground state.", "A measured crystal that otherwise matches it is reported with a distortion to a lower symmetry, which the calculated one lacks.", "The gap in r²SCAN is typically 20 to 30% too narrow, by our tests."], "values": {"electron_mass_mₑ": 0.37, "electron_masses_by_direction_mₑ": {"in the ab plane": 0.3, "along c": 0.62}, "electron_density_of_states_mass_mₑ": 0.84, "effective_density_of_conduction_states_at_300_K_per_cm3": 1.9e+19, "conduction_bottom_at": "M", "distance_to_the_next_conduction_band_eV": 0.08, "hole_mass_mₑ": 1.8, "hole_masses_by_direction_mₑ": {"in the ab plane": 1.4, "along c": 5.1}, "hole_density_of_states_mass_mₑ": 3.1, "effective_density_of_valence_states_at_300_K_per_cm3": 1.4e+20, "valence_top_at": "Γ", "distance_to_the_next_valence_band_eV": 0.0}, "structure": {"cell": {"a": 3.328, "c": 20.804}, "sites": [["Al", "2c", "1/3", "2/3", 0.25], ["Al", "4e", 0, 0, 0.1541], ["Al", "4f", "1/3", "2/3", 0.0479], ["C", "2a", 0, 0, 0], ["C", "4f", "1/3", "2/3", 0.1401], ["N", "2b", 0, 0, 0.25]], "relaxed_in": "r²SCAN", "starting_structure": "a measured one from the Crystallography Open Database"}, "ground_state": {"method": "r²SCAN", "program": "dft", "energy_above_hull_meV_per_atom": 46, "magnetic_order": "none"}, "notes_on_the_results": {"notes": ["Two bands meet at the valence top.", "The remaining notes are on the crystal's structure and ground state.", "The crystal's relaxation began in space group P6_3mc with 18 atoms in the primitive cell, and ended within 0.03 Å of the higher symmetry of space group P6_3/mmc."]}, "run_times": {"this_property": ["r²SCAN single point with band energies (18 atoms, 98 k-points, bands at 40 k-points): 12 s on 4 vCPUs (AMD EPYC).", "r²SCAN single point with band energies, 5 runs (18 atoms, 98 k-points): from 3 s (bands at 109 k-points) to 10 s (bands at 320 k-points) on 16 vCPUs, summing to 33 s.", "BoltzTraP2, band interpolation and Boltzmann transport (18 atoms, 11 bands, 397 irreducible k-points): 25 s on 4 vCPUs (Intel Xeon).", "Together these used 11 vCPU-minutes."]}}